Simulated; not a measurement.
{"formula": "PdSbO4", "space_group": "Cmmm", "property": "altermagnetism and spin splitting", "method": {"name": "r²SCAN", "program": "dft", "known_error": "Its classing of a given order agreed with a second analysis for all 137 antiferromagnets in our tests, so it is as sure as the calculated order and structure."}, "notes": ["These values belong to the calculated collinear order, which may well not be the real one, and another order would have others.", "The values leave out spin–orbit coupling.", "The remaining notes are on the crystal's structure and ground state.", "Without a U, r²SCAN can turn an insulating oxide or halide with moments into a metal.", "r²SCAN can give a metal moments that are too large, or that the real one lacks, and can choose the wrong order."], "structure": {"cell": {"a": 6.501, "b": 6.677, "c": 3.205}, "sites": [["Pd", "2a", 0, 0, 0], ["Sb", "2c", 0.5, 0, 0.5], ["O", "4h", 0.1977, 0, 0.5], ["O", "4i", 0, 0.3104, 0]], "relaxed_in": "r²SCAN", "starting_structure": "a calculated one from the Open Quantum Materials Database"}, "values": {"is_altermagnet": false, "largest_spin_moment_within_a_sphere_μB": 0.49}, "ground_state": {"method": "r²SCAN", "program": "dft", "energy_above_hull_meV_per_atom": 34, "magnetic_order": "antiferromagnetic"}, "notes_on_the_results": {"notes": ["In the calculated order, spins are parallel out to 3.20 Å, and opposed in all of the Pd–Pd pairs at 4.66 Å and in all at 5.65 Å. The real crystal's pattern can be another.", "It isn't an altermagnet, since a translation takes one spin's atoms to the other's, which makes the two spins' bands the same at every k-point. None of the orders that were searched is one.", "The remaining notes are on the crystal's structure and ground state.", "The crystal lies 34 meV per atom above another structure of this formula, one from OQMD in space group I4_1md."]}}